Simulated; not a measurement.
{"formula": "TiNiSi", "space_group": "Pnma", "property": "band gap", "method": {"name": "HSE06, without phonons or spin–orbit coupling", "program": "dft", "known_error": "In our tests HSE06 closed several narrow gaps, of up to 0.3 eV, and an optical one of 0.75 eV. A zero can also be false where the real crystal has a lower symmetry."}, "caution": "The crystal's structure or ground state is in some doubt; see the notes after the results.", "values": {"band_gap_eV": 0.0}, "structure": {"cell": {"a": 6.128, "b": 3.642, "c": 6.966}, "sites": [["Ti", "4c", 0.0218, 0.25, 0.1814], ["Ni", "4c", 0.14, 0.25, 0.5604], ["Si", "4c", 0.2667, 0.25, 0.8787]], "relaxed_in": "r²SCAN", "starting_structure": "a measured one from the Crystallography Open Database"}, "ground_state": {"method": "r²SCAN", "program": "dft", "energy_above_hull_meV_per_atom": 0, "band_gap_eV": 0.0, "magnetic_order": "none"}, "notes_on_the_results": {"notes": ["The valence and conduction bands overlap, by at least 0.27 eV.", "The remaining notes are on the crystal's structure and ground state.", "Learned potentials relaxed some other structures of this formula and put them higher, and DFT didn't calculate them, so one may still be lower."]}, "run_times": {"this_property": ["HSE06 single point with band energies (12 atoms, 108 k-points, bands at 11 k-points): 2.1 min on 16 vCPUs (AMD EPYC)."]}}